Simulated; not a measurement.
{"series": "Core levels of the products of the adsorption of the compounds MCl3 on bare Cu(111)", "what_changes": "the central atom M", "about": "These values are gathered from the members' own records, and the series may have further members that aren't given here. A pair of members is compared in the methods that have both. The methods disagree on it if two put it in opposite orders, each by more than any stated margin, and it's otherwise too close to tell if one is within that margin. Signs are counted likewise. A percentage is null where the mean size is within the margin. Agreement between methods doesn't show that they're right.", "quantities": [{"quantity": "shift of the named atom's line from the free molecule's, in eV", "methods_and_checks": ["Plane-wave PAW DFT in VASP 6.6.1, as the difference of total energies with and without a core hole, corrected on a surface for the hole's periodic images. Each functional takes the same structure, which r²SCAN+rVV10 in our DFT code relaxed, mostly from a learned potential's proposal. Each element's binding energies are tied to one measured line, so the functionals' agreement on their size shows little, and it's their changes between members that test them. The runs have a frozen core, and on our test molecules r²SCAN's 2p shifts of Al, Si, P and S were on average 6 to 7% larger than all-electron PySCF's, by up to 0.6 eV, and some metals' were off by as large a share or more. A small shift whose initial- and final-state parts nearly cancel can be off by a larger one. A member with unlike atoms of an element gives the sort that its note names. Unless the quantity names an element, that atom can be of another element from one member to the next, as the one that binds comes first. Outside metals each face has its own zero, its vacuum level, so a change of binding energy between faces includes that of their potentials, and spectra wouldn't show it as it stands. Members can differ in their site and coverage, and their own records have the known errors."], "members": [{"member": "PCl3", "note": "2p3/2 of P, bonded to 4 Cu of the surface; counted from free PCl3's P bonded to 3 Cl; its sort is unchecked against measurements", "r²SCAN": -7.26, "RPBE": -7.13, "PBEsol": -6.74}, {"member": "AsCl3", "note": "3d5/2 of As, bonded to 3 Cu of the surface; counted from free AsCl3's As bonded to 3 Cl; its sort is unchecked against measurements", "r²SCAN": -6.69, "RPBE": -6.51, "PBEsol": -6.16}, {"member": "InCl3", "note": "3d5/2 of In in ClIn, bonded to Cl, and to 3 Cu of the surface; counted from free InCl3's In bonded to 3 Cl; its sort is unchecked against measurements", "r²SCAN": -4.14, "RPBE": -4.13, "PBEsol": -3.93}, {"member": "BiCl3", "note": "4f7/2 of Bi, bonded to 3 Cu of the surface; counted from free BiCl3's Bi bonded to 3 Cl; its sort is unchecked against measurements", "r²SCAN": -5.63, "RPBE": -5.52, "PBEsol": -5.24}], "agreement": {"margin": 0.1, "all methods": {"on_each_member's_sign": {"agree": 4, "disagree": 0}, "on_each_pair's_order": {"agree": 6, "disagree": 0}}, "RPBE against r²SCAN": {"on_each_member's_sign": {"agree": 4, "disagree": 0}, "on_each_pair's_order": {"agree": 6, "disagree": 0}, "mean_difference": 0.108, "mean_absolute_difference_as_percent_of_the_mean_size": 1.8, "mean_absolute_difference_in_changes_between_members_as_percent_of_their_mean_size": 5.1}, "PBEsol against r²SCAN": {"on_each_member's_sign": {"agree": 4, "disagree": 0}, "on_each_pair's_order": {"agree": 6, "disagree": 0}, "mean_difference": 0.412, "mean_absolute_difference_as_percent_of_the_mean_size": 7.0, "mean_absolute_difference_in_changes_between_members_as_percent_of_their_mean_size": 10.5}}}, {"quantity": "Cl 2p3/2 binding energy from the Fermi level, in eV", "methods_and_checks": ["Plane-wave PAW DFT in VASP 6.6.1, as the difference of total energies with and without a core hole, corrected on a surface for the hole's periodic images. Each functional takes the same structure, which r²SCAN+rVV10 in our DFT code relaxed, mostly from a learned potential's proposal. Each element's binding energies are tied to one measured line, so the functionals' agreement on their size shows little, and it's their changes between members that test them. The runs have a frozen core, and on our test molecules r²SCAN's 2p shifts of Al, Si, P and S were on average 6 to 7% larger than all-electron PySCF's, by up to 0.6 eV, and some metals' were off by as large a share or more. A small shift whose initial- and final-state parts nearly cancel can be off by a larger one. A member with unlike atoms of an element gives the sort that its note names. Unless the quantity names an element, that atom can be of another element from one member to the next, as the one that binds comes first. Outside metals each face has its own zero, its vacuum level, so a change of binding energy between faces includes that of their potentials, and spectra wouldn't show it as it stands. Members can differ in their site and coverage, and their own records have the known errors."], "members": [{"member": "PCl3", "note": "2p3/2 of Cl, bonded to 3 Cu of the surface; its sort is unchecked against measurements", "r²SCAN": 198.24, "RPBE": 198.31, "PBEsol": 198.33}, {"member": "GaCl3", "note": "2p3/2 of Cl, bonded to 3 Cu of the surface; its sort is unchecked against measurements", "r²SCAN": 198.27, "RPBE": 198.35, "PBEsol": 198.35}, {"member": "AsCl3", "note": "2p3/2 of Cl, bonded to 3 Cu of the surface; its sort is unchecked against measurements", "r²SCAN": 198.31, "RPBE": 198.38, "PBEsol": 198.39}, {"member": "InCl3", "note": "2p3/2 of Cl, bonded to 3 Cu of the surface; its sort is unchecked against measurements", "r²SCAN": 198.26, "RPBE": 198.33, "PBEsol": 198.34}, {"member": "SbCl3", "note": "2p3/2 of Cl, bonded to 3 Cu of the surface; its sort is unchecked against measurements", "r²SCAN": 198.31, "RPBE": 198.39, "PBEsol": 198.41}, {"member": "BiCl3", "note": "2p3/2 of Cl, bonded to 3 Cu of the surface; its sort is unchecked against measurements", "r²SCAN": 198.32, "RPBE": 198.39, "PBEsol": 198.4}], "agreement": {"margin": 0.1, "all methods": {"on_each_member's_sign": {"agree": 6, "disagree": 0}, "on_each_pair's_order": {"agree": 0, "disagree": 0, "too_close_to_tell": 15}}, "RPBE against r²SCAN": {"on_each_member's_sign": {"agree": 6, "disagree": 0}, "on_each_pair's_order": {"agree": 0, "disagree": 0, "too_close_to_tell": 15}, "mean_difference": 0.0733, "mean_absolute_difference_as_percent_of_the_mean_size": 0.0, "mean_absolute_difference_in_changes_between_members_as_percent_of_their_mean_size": null}, "PBEsol against r²SCAN": {"on_each_member's_sign": {"agree": 6, "disagree": 0}, "on_each_pair's_order": {"agree": 0, "disagree": 0, "too_close_to_tell": 15}, "mean_difference": 0.085, "mean_absolute_difference_as_percent_of_the_mean_size": 0.0, "mean_absolute_difference_in_changes_between_members_as_percent_of_their_mean_size": null}}}, {"quantity": "shift from the substrate's own line, of a surface atom that the species has changed, in eV", "methods_and_checks": ["Plane-wave PAW DFT in VASP 6.6.1, as the difference of total energies with and without a core hole, corrected on a surface for the hole's periodic images. Each functional takes the same structure, which r²SCAN+rVV10 in our DFT code relaxed, mostly from a learned potential's proposal. Each element's binding energies are tied to one measured line, so the functionals' agreement on their size shows little, and it's their changes between members that test them. The runs have a frozen core, and on our test molecules r²SCAN's 2p shifts of Al, Si, P and S were on average 6 to 7% larger than all-electron PySCF's, by up to 0.6 eV, and some metals' were off by as large a share or more. A small shift whose initial- and final-state parts nearly cancel can be off by a larger one. A member with unlike atoms of an element gives the sort that its note names. Unless the quantity names an element, that atom can be of another element from one member to the next, as the one that binds comes first. Outside metals each face has its own zero, its vacuum level, so a change of binding energy between faces includes that of their potentials, and spectra wouldn't show it as it stands. Members can differ in their site and coverage, and their own records have the known errors."], "members": [{"member": "PCl3", "note": "2p3/2 of surface Cu bonded to 9 Cu, and to P of the species; the mean of 1 at -0.11 and 2 at 0.19 in r²SCAN; its sort is unchecked against measurements", "r²SCAN": 0.09, "RPBE": 0.1, "PBEsol": 0.1}, {"member": "GaCl3", "note": "2p3/2 of surface Cu bonded to 9 Cu, and to Cl of the species; its sort is unchecked against measurements", "r²SCAN": -0.24, "RPBE": -0.24, "PBEsol": -0.24}, {"member": "AsCl3", "note": "2p3/2 of surface Cu bonded to 9 Cu, and to As of the species; its sort is unchecked against measurements", "r²SCAN": 0.1, "RPBE": 0.12, "PBEsol": 0.12}, {"member": "InCl3", "note": "2p3/2 of surface Cu bonded to 9 Cu, and to Cl of the species; its sort is unchecked against measurements", "r²SCAN": -0.25, "RPBE": -0.25, "PBEsol": -0.24}, {"member": "SbCl3", "note": "2p3/2 of surface Cu bonded to 9 Cu, and to Cl of the species; its sort is unchecked against measurements", "r²SCAN": -0.15, "RPBE": -0.16, "PBEsol": -0.16}, {"member": "BiCl3", "note": "2p3/2 of surface Cu bonded to 9 Cu, and to Cl of the species; its sort is unchecked against measurements", "r²SCAN": -0.16, "RPBE": -0.17, "PBEsol": -0.17}], "agreement": {"margin": 0.1, "all methods": {"on_each_member's_sign": {"agree": 4, "disagree": 0, "too_close_to_tell": 2}, "on_each_pair's_order": {"agree": 8, "disagree": 0, "too_close_to_tell": 7}}, "RPBE against r²SCAN": {"on_each_member's_sign": {"agree": 4, "disagree": 0, "too_close_to_tell": 2}, "on_each_pair's_order": {"agree": 8, "disagree": 0, "too_close_to_tell": 7}, "mean_difference": 0.00167, "mean_absolute_difference_as_percent_of_the_mean_size": 5.1, "mean_absolute_difference_in_changes_between_members_as_percent_of_their_mean_size": 7.6}, "PBEsol against r²SCAN": {"on_each_member's_sign": {"agree": 4, "disagree": 0, "too_close_to_tell": 2}, "on_each_pair's_order": {"agree": 8, "disagree": 0, "too_close_to_tell": 7}, "mean_difference": 0.00333, "mean_absolute_difference_as_percent_of_the_mean_size": 6.1, "mean_absolute_difference_in_changes_between_members_as_percent_of_their_mean_size": 8.0}}}]}